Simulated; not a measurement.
{"formula": "KCu2SnF8", "space_group": "P-1", "property": "magnetic ground state among collinear orders", "method": {"name": "r²SCAN+U (U = 3 eV on Cu)", "program": "dft", "known_error": "It can choose the wrong order, or give one to a crystal that really has none, and on three antiferromagnets of divalent Cu in our tests, r²SCAN with a U made the strongest coupling 1.3 to 1.9 times the measured one. Its competing phases and elements may have used any of our builds. Put on one zero, their energies agreed within 0.13 meV per atom in nine of ten, but about one magnetic run in fifty ended in another state."}, "notes": ["The moments are spins alone, and a site's is that within a sphere whose radius is about 0.4 of its atom's shortest bond.", "A label such as F4 counts that element's sites, in the structure's order.", "The values with spin–orbit coupling rest on a further run, with no atom moved and the spins started along c. All the others leave it out."], "caution": "Some of these results are doubtful; see the notes after them.", "values": {"magnetic_order": "ferromagnetic", "kind_of_order_is_decided_in_this_method": false, "net_moment_μB_per_formula_unit": 1.0, "magnetisation_T": 0.065, "site_moments_μB": {"Cu": 0.41, "F4": 0.06}, "spin_polarisation_at_fermi_level_percent": -100, "whole_band_gap_of_the_insulating_spin_eV": 3.12, "with_spin_orbit": {"sizes_of_spin_moments_μB": {"Cu": 0.41}, "net_spin_moment_μB_per_formula_unit": 0.99}, "without_it_on_the_same_k_points": {"sizes_of_spin_moments_μB": {"Cu": 0.41}, "net_spin_moment_μB_per_formula_unit": 1.0}, "list_of_orders": [{"order": "parallel spins", "energy_meV_per_magnetic_atom": 0}, {"order": "spins opposed in none of the Cu–Cu pairs at 3.10 Å, all at 4.52 Å, all at 4.81 Å and none at 5.25 Å", "energy_meV_per_magnetic_atom": 0.8}, {"order": "spins opposed in none of the Cu–Cu pairs at 3.10 Å, all at 4.52 Å, all at 4.81 Å and all at 5.25 Å", "energy_meV_per_magnetic_atom": 0.9}, {"order": "spins opposed in none of the Cu–Cu pairs at 3.10 Å, none at 4.52 Å, none at 4.81 Å and all at 5.25 Å", "energy_meV_per_magnetic_atom": 1.0}, {"order": "spins opposed in all of the Cu–Cu pairs at 3.10 Å, none at 4.52 Å, none at 4.81 Å and none at 5.25 Å", "energy_meV_per_magnetic_atom": 24}]}, "structure": {"cell": {"a": 4.815, "b": 5.248, "c": 7.49, "alpha": 75.74, "beta": 79.74, "gamma": 81.11}, "sites": [["K", "1a", 0, 0, 0], ["Cu", "2i", 0.4383, 0.4731, 0.2135], ["Sn", "1b", 0, 0, 0.5], ["F", "2i", 0.1485, 0.7543, 0.7163], ["F", "2i", 0.2167, 0.7883, 0.3242], ["F", "2i", 0.3057, 0.2312, 0.4548], ["F", "2i", 0.426, 0.2771, 1.0125]], "relaxed_in": "r²SCAN+U (U = 3 eV on Cu)", "starting_structure": "a calculated one from the Alexandria database"}, "ground_state": {"method": "r²SCAN+U", "program": "dft", "energy_above_hull_meV_per_atom": 98}, "notes_on_the_results": {"notes": ["By their coarse meshes of k-points, the list's energies can be several meV off.", "The polarisation is averaged over about 0.1 eV, and is negative since it favours the minority spin.", "The lowest calculated mixture of competing phases rests on the fitted energy of Cu, with which that metal's compounds are usually off by 0.1 eV for each of its atoms, and seldom by over 0.3. Alloys and other metal-rich compounds of Cu are left out in r²SCAN+U, and one of them might lower the mixture.", "The magnetic order is undecided, since the lowest states are too close to rank with confidence. One of them has opposed spins and no net moment, and the values are for another.", "This is the lowest state found from 18 collinear starts. The list's distances and energies, per Cu, are from rougher runs with fewer k-points, on the structure relaxed from parallel spins. With the full k-points, and relaxed only where that promised a gain, the best other state lies 0.8 meV per Cu higher. The list leaves out further states, from +2.6 up.", "The electrons with a U may settle in several states, and this is the lowest that a search found in this cell.", "The ground state's Fermi level lies about 0.2 eV above a gap of about 1.9 eV, with 1 electron between them for every 12 atoms, and about 0.2 eV below a gap of about 0.8 eV, with 1 hole between them for every 12 atoms. It is a half-metal, with its gap in the majority spin.", "The crystal comes out as a metal with its U, which suits insulators: a U favours moments, and an order of charges or orbitals that would open a gap can be missed."]}}